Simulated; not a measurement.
{"formula": "Eu2MoO4(AsO4)", "space_group": "I-4", "property": "band gap", "method": {"name": "HSE06, without phonons or spin–orbit coupling", "program": "The DFT code, with its own PAW data", "known_error": "We have no test on trivalent europium, whose empty 4f level may set the gap, and in our tests on three chalcogenides of divalent europium, whose gaps start from 4f levels, HSE06 was 1 to 1.5 eV narrower than the measured gap."}, "notes": ["HSE06 with spin–orbit coupling isn't set up here for magnets.", "Spin–orbit coupling, which is left out, splits a partly filled f shell, and may change this gap markedly.", "The remaining notes are on the crystal's structure and ground state.", "r²SCAN can make the volume of a compound of divalent Eu 5% too small. It also binds trivalent Eu too weakly, by about 0.6 eV for each Eu atom beyond its usual error, in our test against measurement.", "r²SCAN can choose the wrong magnetic order in a metal."], "caution": "The crystal's structure or ground state is in some doubt; see the notes after the results.", "values": {"band_gap_eV": 0.18, "gap_type": null, "least_direct_gap_eV": null, "band_gap_with_spin_orbit_eV": null}, "structure": {"cell": {"a": 5.221, "c": 11.571}, "sites": [["Eu", "2a", 0, 0, 0], ["Eu", "2c", 0, 0.5, 0.25], ["Mo", "2b", 0, 0, 0.5], ["As", "2d", 0, 0.5, 0.75], ["O", "8g", 0.139, 0.2546, 0.4197], ["O", "8g", 0.1466, 0.7291, 0.8313]], "relaxed_in": "r²SCAN", "starting_structure": "a guess, made by putting other elements into another crystal's structure, and relaxing or resizing it with learned potentials"}, "ground_state": {"method": "r²SCAN", "program": "dft", "energy_above_hull_meV_per_atom": 0, "band_gap_eV": 0.0, "magnetic_order": "ferromagnetic", "kind_of_order_is_decided_in_this_method": false}, "notes_on_the_results": {"notes": ["By itself the majority spin has a gap of 0.18 eV, and the minority spin one of 4.75.", "The band edges were sought over the whole zone, but the least direct gap wasn't.", "HSE06's state is the lowest that the DFT code found in a search among other orbitals, spin states and valences, in the ground state's cell and magnetic order.", "It lies 0.5 meV per atom below the state that HSE06 reaches without a search, which over the whole zone has no gap, or one under 0.05 eV.", "So the result hangs on a very small difference in energy.", "Its electrons have less symmetry than the structure, which wasn't relaxed in that state.", "A distortion would probably widen the gap.", "The search can miss a lower state, and doesn't try orders of the charges or orbitals that need a larger cell.", "The gap is from a k-mesh of 125 points, and changes by under 1% on one of 343.", "The remaining notes are on the crystal's structure and ground state.", "Its Eu has a moment of about 6 μB, which marks it as trivalent, or nearly so. The real trivalent ion has no moment in its ground state, since its orbital moment, which is left out here, cancels its spin. r²SCAN also puts its one empty majority-spin 4f level at or just above the Fermi level, which closes any real gap or makes it far too narrow.", "The magnetic order is undecided, since the lowest states are too close to rank with confidence.", "The ground state's Fermi level lies less than 0.1 eV above a gap of about 0.4 eV, with 1 electron between them for every 12 atoms, and less than 0.1 eV below a gap of about 1.0 eV, with 1 hole between them for every 12 atoms. r²SCAN puts europium's filled 4f states too high, which often closes a gap, and then makes its magnetic order unreliable. In that functional the crystal's electrons nearly fill whole bands, so the real one may well be a semiconductor."]}, "run_times": {"this_property": ["HSE06 single point (12 atoms, 5×5×5 k-mesh, spin-polarised): 78 s on 16 vCPUs (Intel Xeon).", "HSE06 search for a lower state of the electrons (12 atoms, 5×5×5 k-mesh, spin-polarised): 30 min on 16 vCPUs (Intel Xeon).", "HSE06 single point with a search for the band edges (12 atoms, 5×5×5 k-mesh, spin-polarised): 2.5 min on 16 vCPUs (Intel Xeon).", "HSE06 single point with a search for the band edges, on a denser k-mesh (12 atoms, 7×7×7 k-mesh, spin-polarised): 6.7 min on 16 vCPUs (Intel Xeon).", "HSE06 single point, repeated for the band edges of the state without a search (12 atoms, 5×5×5 k-mesh, spin-polarised): 2.4 min on 16 vCPUs (Intel Xeon).", "HSE06 single point for the band edges of the state without a search (12 atoms, 5×5×5 k-mesh, spin-polarised): 2.4 min on 16 vCPUs (Intel Xeon).", "Together these used 12 vCPU-hours."]}}